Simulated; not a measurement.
{"formula": "Y3Au3Bi4", "space_group": "I-43d", "property": "point defect", "of": {"defect": "Au on Y's site"}, "method": {"name": "r²SCAN+rVV10 supercell at one k-point, searched from several starting structures in PBEsol, corrected for its size, and set against HSE06's band edges", "program": "VASP 6.6.1, with our DFT code for the band edges and the permittivity, and pydefect 0.10.1 for the correction"}, "notes": ["Charges from 0 to −4 were calculated, in a supercell of 60 atoms whose images lie 10.1 Å apart. There, at one mean-value k-point, away from Γ, VASP relaxed 20 defect structures with PBEsol, and then, with r²SCAN+rVV10, the best at each charge that the defect held. A relaxation stops, often at its first step in the second functional, once it is predicted to gain under 4 meV more in the first or 8 meV in the second, and that gain is counted. One that runs out of steps may have up to 50 meV left. The size correction (after Kumagai and Oba) uses a static permittivity of 38.", "The remaining notes are on the crystal's structure and ground state.", "Without spin–orbit coupling, the gap in r²SCAN+rVV10 of a compound of Pb, Bi or Po can be far wider than the real one, as it is in PbTe and Bi₂Te₃.", "With spin–orbit coupling a gap in r²SCAN+rVV10 is usually too narrow, so it needn't be nearer the real one than the gap without."], "caution": "Some of these results are doubtful; see the notes after them.", "structure": {"cell": {"a": 10.061}, "sites": [["Y", "12a", 0.375, 0, 0.25], ["Au", "12b", 0.875, 0, 0.25], ["Bi", "16c", 0.0904, 0.0904, 0.0904]], "relaxed_in": "r²SCAN+rVV10", "starting_structure": "a calculated one from the Alexandria database"}, "values": {"host_band_gap_eV": 0.74, "stable_charges": [0, -1, -2], "further_charges_may_be_stable": true, "transition_levels": [{"charges": "0/-1", "above_valence_band_eV": 0.01, "below_conduction_band_eV": 0.74, "kind": "shallow acceptor"}, {"charges": "-1/-2", "above_valence_band_eV": 0.03, "below_conduction_band_eV": 0.72, "kind": "shallow acceptor"}], "formation_energy_with_fermi_level_at_valence_band_top_eV": {"0": 2.39, "-1": 2.4, "-2": 2.43, "-3": 4.07}, "formation_energy_with_fermi_level_in_mid_gap_eV": 1.68, "growth_for_these_energies": {"favours_the_defect": "most", "chemical_potentials_from_elements_at_0_K_eV": {"Au": -0.23, "Y": -2.32}, "in_equilibrium_with": ["elemental Bi", "solid YAu₃ from the Materials Project"]}, "opposite_growth": {"chemical_potentials_from_elements_at_0_K_eV": {"Au": -0.25, "Y": -2.24}, "in_equilibrium_with": ["solid YAu₃ from the Materials Project", "solid YBi from the Materials Project"], "adds_to_formation_energy_eV": 0.1}}, "ground_state": {"method": "r²SCAN+rVV10", "program": "our DFT code", "energy_above_hull_meV_per_atom": 0, "magnetic_order": "none"}, "notes_on_the_results": {"notes": ["Aligned by the mean electrostatic potential, HSE06's valence-band top lies 0.11 eV below r²SCAN+rVV10's, and its conduction-band bottom 0.07 eV above r²SCAN+rVV10's, whose gap is 0.57 eV with the supercell's settings. These values leave out spin–orbit coupling, which narrows the ground state's gap by 0.18 eV. Unless it is said below, a deep level stays put while those edges move, so its depth changes by that edge's shift.", "The level (0/−1) is shallow: no deeper state of its hole was found by a search that began in PBEsol, and a hydrogen-like model with a calculated band mass of 0.72 free-electron masses binds it by under 0.01 eV. The level (−1/−2) is shallow: no deeper state of its hole was found by a search that began in PBEsol, and a hydrogen-like model with a calculated band mass of 0.72 free-electron masses binds it by roughly 0.027 eV.", "At a charge of −2, it has 3 Bi at 2.68 to 3.65 Å, 3 Au at 2.90 to 3.22 Å and 2 Y at 2.96 Å, where Y had 4 Au at 3.08 Å and 8 Bi at 3.41 to 3.56 Å (of which 2 Au are now 4.03 to 5.61 Å away and 5 Bi are now 3.64 to 5.57 Å away), and lies 2.5 Å off the site.", "Where Au has a partly filled d or f shell, its levels are less sure, since r²SCAN misplaces such a shell. At a charge of −1 a state with one unpaired electron lay lowest in PBEsol, but had some of its charge in a band. So the one that was kept, with three unpaired electrons, may be an excited state, and that charge more stable than it seems. No run was made at a positive charge, since the search stops where PBEsol shows no level of the defect's own for more holes, so such a state isn't ruled out.", "With the Fermi level at the valence-band top, the formation energy is 5.24 eV at a charge of −4. By these runs that charge is never stable, and in a larger cell the defect may not keep it.", "At a charge of −3, where it isn't stable, the last carriers may be the band's own, which only so small a cell holds near the defect. Each charge's spin was chosen at a k-point that splits degenerate levels, and in PBEsol unless another came close there, so a higher one may be the true one. At a charge of −2 it has moved so far that it is really an interstitial beside a vacancy. Only the nearest neighbours are listed, so longer bonds may be left out.", "The remaining notes are on the crystal's structure and ground state.", "The ground state's band edges weren't searched for again with spin–orbit coupling, so its gap with that may be too wide."], "on_the_method": {"known_error": "This sort of defect wasn't checked systematically, but donors' levels deeper than 0.1 eV were 0.4 eV from measured ones on average, and anion vacancies' 0.6 eV; formation energies were 0.5 eV off for Schottky and Frenkel pairs, nearly all in halides, and a like calculation of neutral oxygen vacancies was 0.8 eV off."}}, "run_times": {"this_property": ["Our DFT code, r²SCAN single point, 2 runs (20 atoms): 17 s (3×3×3 k-mesh) and 31 s (5×5×5 k-mesh) on 4 vCPUs (AMD EPYC).", "Our DFT code, r²SCAN single point with band energies, 3 runs (20 atoms, 4×4×4 k-mesh): from 13 s (bands at 20 k-points) to 18 s (bands at 19 k-points) on 16 vCPUs (AMD EPYC), summing to 47 s.", "Our DFT code, r²SCAN single point with band energies (20 atoms, 32 k-points, bands at 4 k-points): 23 s on 4 vCPUs (AMD EPYC).", "Our DFT code, HSE06 single point with band energies (20 atoms, 3×3×3 k-mesh, bands at 3 k-points): 2.8 min on 16 vCPUs (AMD EPYC).", "Our DFT code, r²SCAN DFPT Γ-point phonons, permittivity and Born charges with their ground state (20 atoms, 5×5×5 k-mesh, further k-points of its own for the field's response): 4.3 min on 16 vCPUs (AMD EPYC).", "pydefect, finite-size charge corrections, 22 runs: 2 to 3 s each on 4 vCPUs (AMD EPYC), summing to 52 s.", "Its runs, timed or not, include those on the perfect crystal, and any on an element, but not those behind its hull of competing phases."]}}